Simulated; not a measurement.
{"formula": "CsCdAsS3", "space_group": "P2_1/c", "property": "electric field gradients and quadrupole couplings", "method": {"name": "r²SCAN+rVV10", "program": "dft", "known_error": "In our tests on 74 crystals, 83 quadrupole couplings of various elements lay typically 10% from the measured ones, and within 25% four times in five, though small ones can be far off."}, "notes": ["The gradients are for atoms at rest. Vzz is the tensor's principal value of largest size. A coupling is the size of eQVzz/h, for the isotope's tabulated quadrupole moment Q (Stone, IAEA, INDC(NDS)-0833, 2021). A site's number counts its element's sites in the structure's order.", "The remaining notes are on the crystal's structure and ground state.", "The gap in r²SCAN+rVV10 is typically 20 to 30% too narrow, by our tests."], "caution": "Some of these results are doubtful; see the notes after them.", "structure": {"cell": {"a": 10.201, "b": 6.622, "c": 13.987, "beta": 131.75}, "sites": [["Cs", "4e", 0.105, 0.201, 0.1792], ["Cd", "4e", 0.4852, 0.1812, 0.1446], ["As", "4e", 0.4043, 0.659, 0.0368], ["S", "4e", 0.2226, 0.0962, 0.4812], ["S", "4e", 0.2661, 0.6739, 0.3531], ["S", "4e", 0.34, 0.6379, 0.6343]], "relaxed_in": "r²SCAN+rVV10", "starting_structure": "a measured one from the Crystallography Open Database"}, "values": {"sites": {"Cs": {"Vzz_1e21_V_per_m2": 3.32, "asymmetry": 0.81, "isotope": "133Cs", "quadrupole_coupling_size_MHz": 0.275, "highest_NQR_line_MHz": 0.055}, "Cd": {"Vzz_1e21_V_per_m2": -6.06, "asymmetry": 0.86}, "As": {"Vzz_1e21_V_per_m2": -19.9, "asymmetry": 0.39, "Vzz_axis": "at 58° to its shortest bond (to S)", "isotope": "75As", "quadrupole_coupling_size_MHz": 150, "highest_NQR_line_MHz": 76.6}, "S1": {"Vzz_1e21_V_per_m2": 15.3, "asymmetry": 0.68, "isotope": "33S", "quadrupole_coupling_size_MHz": 25.7, "highest_NQR_line_MHz": 13.8}, "S2": {"Vzz_1e21_V_per_m2": 15.1, "asymmetry": 0.7, "isotope": "33S", "quadrupole_coupling_size_MHz": 25.4, "highest_NQR_line_MHz": 13.7}, "S3": {"Vzz_1e21_V_per_m2": 11.3, "asymmetry": 0.53, "isotope": "33S", "quadrupole_coupling_size_MHz": 19.0, "highest_NQR_line_MHz": 9.93}}}, "ground_state": {"method": "r²SCAN+rVV10", "program": "dft", "energy_above_hull_meV_per_atom": 0, "magnetic_order": "none"}, "notes_on_the_results": {"notes": ["By Löwdin's projections, As's p orbital along the axis of Vzz holds 1.16 electrons, and the two across it 0.84 each on average. These counts move charge from anions to cations, so they compare only between sites with like neighbours, and to about 0.03 electron. In our tests such counts followed large changes of a gradient, but not always those of about 10%.", "Where the asymmetry is near 1, Vzz's sign and axis say little."]}, "run_times": {"this_property": ["r²SCAN+rVV10 single point with electric field gradients (24 atoms, 54 k-points): 18 s on 16 vCPUs (AMD EPYC).", "r²SCAN+rVV10 single point (24 atoms, 54 k-points): 30 s on 16 vCPUs (AMD EPYC).", "Together these used 13 vCPU-minutes."]}}